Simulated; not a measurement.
{"step": "Si3H8* → SiH3SiH2* + SiH3*", "covered_by": "CO*, 6 in the cell, or 6.2 a nm²", "face": "CsCl-type RuSi(110)", "about": "Part of a network of reactions for the thermal atomic layer deposition of RuSi on itself. The slab was cut from the crystal at rev-vdW-DF2's lattice (a = 2.931 Å), and is 6.3 Å thick, with its lowest 50% of atoms held and Ru and Si outermost. In rev-vdW-DF2 it had the lowest surface energy of 8 endings of 5 low-index faces that aren't polar, each in its smallest cell, at chemical potentials midway between those of the film's equilibria with its two neighbouring solids. In rev-vdW-DF2's tests of this slab with Cl, CO and an adatom, a finer k-mesh than the energies' moved an energy of adsorption by up to 0.03 eV (1.5%), a wider cell (where the site was the same) by 0.02 eV (1.1%), and more held layers by 0.04 eV (2.2%), where the percentages are of those energies' mean size. The film is taken to be this form of the crystal, though it may grow in another, or be amorphous.", "method": "Plane-wave PAW DFT in our DFT code. rev-vdW-DF2 made the structures and vibrations, from starts that learned potentials proposed, and r²SCAN+rVV10, optB88-vdW and RPBE are single points on those structures. optB88-vdW is close kin to rev-vdW-DF2, so their agreement shows little. RPBE has no dispersion, so it binds large fragments too weakly, to the slab and to each other. A star marks what is adsorbed. Energies are electronic, with no zero-point energy unless they say so. PET-MAD ran with D3 dispersion. The slab is Ru32Si32, with its lowest 32 atoms held, in a cell of 0.97 nm² by 25 Å, with a dipole correction. Its k-mesh is 2×2 shifted for structures and 3×3 for energies, which are extrapolated from a Gaussian smearing of 0.2 eV. Each energy had a search for lower electronic states. rev-vdW-DF2's also tested for a magnet, and the other methods have spin only where it found one. In a bond or a structure the slab's atoms are marked (s) and the layer's (l), and z is from the slab's highest atom under the layer alone. Atoms count as bonded within 1.22 times the sum of their covalent radii plus 0.1 Å, and hollows of different stacking aren't told apart. Wavenumbers are with the slab held still, so by the reduced mass the stretch of a bond to one of its atoms is too low, by up to about half where that atom is much the lighter. The layer is held still too, so the stretch of a heavy atom's bond to one of its light atoms can be several times too low. The layer's copies are spectators, and whatever the equation names is added to them. Every structure has that same count, which stay whole on the slab but are arranged anew, and its energy is taken against the layer alone, as its own search arranged it, which needn't be the lowest way. What is added can squeeze the spectators into the rest of a small cell, which can cost more than on a wide face at this coverage. Only a metal atom that is added, bare or in a complex, may bond to spectators, and not if one of its ligands is their like. Any other bond to one counts as another species, and so as another step. Whether such a layer would form, or last at a process's temperature, isn't tested here. Each reactant and product is at its lowest found, in a cell of its own with the whole layer. But Si3H8* was sought by landing the free molecule, so a lower form may lie behind a barrier. A path may pass through such a form, and the values still count from the given one.", "the_layer_alone_in_rev-vdW-DF2": {"copies_by_their_bonds": {"C to 1 Ru": 6}}, "search": "The learned potential PET-MAD began 18 scans and 40 guesses with the bonds half made, tried tops in 112 further arrangements of the spectators, and refined the lowest. A further search put DFT's top on the clean face among the spectators. DFT tried only the lowest few paths, and a lower one may exist. Moves between sites, of the spectators too, are taken to be faster than the step.", "known_errors": ["Against 15 barriers of small molecules on Ru, Rh, Ir and NiAl, derived from measurements (three are those of functionals that match molecular beams, one of them RPBE), the mean absolute error was 0.41 eV (46% of the mean size) in rev-vdW-DF2, 0.50 (55%) in r²SCAN+rVV10, 0.35 (39%) in optB88-vdW and 0.16 (18%) in RPBE. On average rev-vdW-DF2 put the 7 from the gas 0.56 eV (77%) too low, the 5 splittings on the surface 0.29 eV (31%) too low and the 3 recombinations 0.28 eV (22%) too high. In rev-vdW-DF2, 29 differences between them of over 0.2 eV (0.87 on average) were 58% off, and 86% had the right sign. So rev-vdW-DF2 missed our pass mark (0.2 eV and 25%, with differences under 50% off and 85% right in sign). RPBE met it. Trends between faces are barely tested. No measured case had a halogen, a precursor or a large ligand, or was on Mo or a silicide.", "That check is of clean faces. Among spectators only two values were checked, water's binding among O on Ru and CO's barrier to burning among O on Rh (with 0.44 of a layer, against the measured 0.5), and the mean absolute error was 0.18 eV (20% of the mean size) in rev-vdW-DF2, 0.33 (37%) in r²SCAN+rVV10, 0.18 (21%) in optB88-vdW and 0.27 (30%) in RPBE. These are too few for a pass.", "A lower arrangement may exist. A fragment that is no step's reactant has seldom had such a start.", "Of 161 random states and tops on covered faces, a search twice as long from another seed found one lower by over 0.1 eV for 29 (18%), by 1.12 eV at most, and only a higher one for 25. It found one for 1 of the 2 that had none.", "In 14 random cases with no spin in the narrower cells, VASP's r²SCAN+rVV10 gave the saddles' heights over their two ends within 0.008 eV of this program's on average (1.0% of their mean size), and 0.04 eV at worst."], "outcome": "The top is a saddle that was converged on DFT's forces, with a negative curvature along its mode. DFT relaxations from its two sides gave the structures before and after it. Those could stop at 0.05 eV/Å, so either may be a shelf and no true minimum.", "top_above_the_reactants_eV": {"covered": {"rev-vdW-DF2": 1.03, "r²SCAN+rVV10": 1.04, "optB88-vdW": 0.99, "RPBE": 1.38, "range": "0.39 eV, 35% of their mean size (0.05 eV without RPBE)"}, "clean": {"rev-vdW-DF2": 1.17, "r²SCAN+rVV10": 1.36, "optB88-vdW": 1.05, "RPBE": 1.13}}, "top_above_the_free_molecule_eV": {"covered": {"rev-vdW-DF2": -0.17, "r²SCAN+rVV10": -0.36, "optB88-vdW": -0.1, "RPBE": 1.59, "range": "1.95 eV, 351% of their mean size (0.26 eV without RPBE)", "signs": "differ, but only by RPBE's"}, "clean": {"rev-vdW-DF2": -2.69, "r²SCAN+rVV10": -2.87, "optB88-vdW": -2.43, "RPBE": -1.23}}, "top_above_the_products_eV": {"covered": {"rev-vdW-DF2": 2.16, "r²SCAN+rVV10": 2.4, "optB88-vdW": 2.03, "RPBE": 2.02, "range": "0.38 eV, 18% of their mean size (0.37 eV without RPBE)"}, "clean": {"rev-vdW-DF2": 1.19, "r²SCAN+rVV10": 1.32, "optB88-vdW": 1.09, "RPBE": 1.22}}, "reaction_energy_eV": {"covered": {"rev-vdW-DF2": -1.13, "r²SCAN+rVV10": -1.36, "optB88-vdW": -1.04, "RPBE": -0.64, "range": "0.72 eV, 69% of their mean size (0.32 eV without RPBE)", "signs": "agree"}}, "rise_of_the_top_from_the_clean_face_eV": {"rev-vdW-DF2": 2.52, "r²SCAN+rVV10": 2.51, "optB88-vdW": 2.33, "RPBE": 2.82, "range": "0.49 eV, 19% of their mean size (0.19 eV without RPBE)", "signs": "agree"}, "entrance": "PET-MAD pressed the molecule through the layer onto the slab and lifted it off in several ways, and DFT relaxed only the highest point of the lowest one or two, with the height of its centre held and springs that keep its bonds from stretching far, which can raise it. A point whose layer then moved by over 0.8 Å is passed over, so the easiest way in may be lower. It lay 5.4 Å from the slab, and at -0.15 eV against the free molecule in rev-vdW-DF2. So no clear barrier over the gas was seen, but the potential may hide one further in.", "rates": {"about": "By transition-state theory, at kT/h over the highest in free energy of the top and the two sides, with no tunnelling, diffusion or count of equivalent paths. Where two fragments meet, a constant is per site, and is to be multiplied by both coverages. The adsorbate's atoms vibrate harmonically on a rigid slab, with imaginary modes and those under 50 cm⁻¹ raised to that, which understates the entropy of what is loosely bound. They leave out the layer's own vibrations and the entropy of its arrangements.", "°C": [200, 300, 400], "forward": {"rev-vdW-DF2_zero_point_change_to_the_top_eV": 0.01, "rev-vdW-DF2_prefactor_over_the_top_at_300_°C_per_s": "1.0e+12", "log10_rate_constant_per_s": {"rev-vdW-DF2": [1.0, 2.9, 4.3], "r²SCAN+rVV10": [0.9, 2.8, 4.2], "optB88-vdW": [1.4, 3.3, 4.6], "RPBE": [-2.7, -0.2, 1.7], "range": [4.1, 3.5, 2.9], "range_without_RPBE": [0.5, 0.5, 0.4]}}, "backward": {"rev-vdW-DF2_zero_point_change_to_the_top_eV": -0.01, "rev-vdW-DF2_prefactor_over_the_top_at_300_°C_per_s": "3.1e+12", "log10_rate_constant_per_s": {"rev-vdW-DF2": [-10.5, -6.4, -3.6], "r²SCAN+rVV10": [-13.0, -8.5, -5.4], "optB88-vdW": [-9.0, -5.3, -2.6], "RPBE": [-8.9, -5.2, -2.5], "range": [4.1, 3.3, 2.9], "range_without_RPBE": [4.0, 3.2, 2.8]}}, "from_the_gas": {"about": "Of an ideal gas that is trapped at every collision, and then either leaves or takes this step, on 15 sites a nm². It assumes a free way to where the path begins, which may be a ready hole in the layer, so the real chance may be orders of magnitude lower.", "collisions_per_site_and_s_at_10_Pa": [8400.0, 7600.0, 7000.0], "log10_chance_per_collision_if_the_way_in_is_free": {"rev-vdW-DF2": [-4.5, -4.7, -4.8], "r²SCAN+rVV10": [-2.5, -3.0, -3.4], "optB88-vdW": [-5.3, -5.4, -5.4], "RPBE": [-23.3, -20.2, -18.0], "range": [20.8, 17.2, 14.6], "range_without_RPBE": [2.8, 2.4, 2.0]}}}, "in_rev-vdW-DF2": {"apart": {"Si3H8*": "Si to 2 Ru and 1 Si; H to 1 Ru (×2)", "SiH3SiH2*": "Si to 2 Ru and 1 Si; H to 1 Ru", "SiH3*": "Si to 2 Ru; H to 1 Ru"}, "along_the_path": {"before": {"eV_against_the_top_on_the_structures_mesh": -0.64, "parting_Si5–Si8_Å": 2.35, "bonded": "Si to 2 Ru; H to 1 Ru (×2)"}, "top": {"eV_against_the_top_on_the_structures_mesh": 0.0, "parting_Si5–Si8_Å": 2.64, "bonded": "Si to 2 Ru and 2 Si; H to 1 Ru (×2); Si to 1 Si"}, "after": {"eV_against_the_top_on_the_structures_mesh": -0.66, "parting_Si5–Si8_Å": 3.4, "bonded": "Si to 2 Ru and 1 Si; H to 1 Ru (×2); Si to 1 Si"}}, "at_the_top": {"bonds_to_the_slab_Å": {"Si5–Ru(s)": [2.38, 2.42], "Si5–Si(s)": [2.62, 2.83], "H6–Ru(s)": [1.72], "H7–Ru(s)": [1.7], "Si8–Si(s)": [2.58]}, "own_bonds_Å": {"Si1–H2": 1.49, "Si1–H3": 1.49, "Si1–H4": 1.49, "Si1–Si5": 2.36, "Si5–H6": 1.73, "Si5–H7": 1.75, "Si5–Si8": 2.64, "Si8–H9": 1.5, "Si8–H10": 1.49, "Si8–H11": 1.5}, "bader_charge_e": 0.27, "bader_charges_e": {"Si1": 2.2, "Si5": 0.69, "Si8": 1.83}, "work_function_eV": {"the_layer_alone": 5.67, "with_it": 4.91}, "wavenumbers_cm-1": "31 70 86 106 133 152 198 235 252 297 410 418 435 469 479 491 514 812 829 883 898 915 936 951 1054 1590 1655 2107 2143 2171 2192 2209 2218", "to_the_nearest_spectators_Å": ["H3–O(l) 2.60", "H7–C(l) 2.66", "H6–C(l) 2.70"], "structure_Å": "Si1 0.00 0.00 3.78; H2 -0.31 0.90 4.93; H3 1.47 -0.07 3.58; H4 -0.61 -1.35 3.98; Si5 -0.99 0.85 1.81; H6 0.23 2.04 1.50; H7 -2.33 -0.23 1.53; Si8 -2.67 2.23 3.31; H9 -1.52 2.94 3.95; H10 -3.87 3.08 3.52; H11 -2.97 0.94 4.02; Si(s) -2.73 2.48 0.74; Si(s) 0.71 -0.33 -0.12; Ru(s) -1.80 -0.32 -0.09; Ru(s) -0.39 2.20 -0.10; O(l) 3.94 -0.55 2.90; C(l) -3.57 -2.55 1.87; C(l) 1.30 4.49 1.86"}}, "notes": ["In RPBE the reactant lies above the free molecule at this structure, so barriers and rates from that state mean little there."], "doubts": ["Some of these results are doubtful; see the notes after them."], "notes_on_the_results": {"doubts": ["On PET-MAD 10 of 56 starts of Si3H8* broke up, so it may split where it reaches the slab, as most of those starts put it in a ready hole in the layer. Its state is only the lowest that stayed whole.", "On PET-MAD 82 of 112 starts of Si3H8* on the clean face broke up, so it may split as it lands. Its state is only the lowest that stayed whole.", "SiH3SiH2* on the clean face is 0.63 eV higher in rev-vdW-DF2 in the lowest pose found with no bond past the usual limit.", "In rev-vdW-DF2 1 of 6 starts of SiH3SiH2* on the clean face didn't stay as they were. The lowest of those became SiH2SiH2* + H*, 0.37 eV above the given state, which may be short-lived.", "On a rigid slab the saddle has no imaginary mode, so its lowest one is left out of the rates.", "The top, with the layer, moves an atom of the slab by about 0.97 Å, so it doesn't simply lie on the face as that was cut."]}, "run_times": ["a search for a fragment's layers with the learned potential PET-MAD (92 atoms): 1,372 s on 16 vCPUs (AMD EPYC).", "anneals by molecular dynamics, and relaxations with a learned potential, and not DFT (76 atoms): 104 s on one shared H100.", "relaxations with a learned potential, and not DFT (76 atoms): 1 s on one shared H100.", "rev-vdW-DF2 relaxation of a slab in our DFT code, 5 runs (76 atoms): 54 to 120 s each on 16 vCPUs (AMD EPYC).", "rev-vdW-DF2 single point on a slab in our DFT code, with a search for lower electronic states, 4 runs (76 to 87 atoms): 21 to 314 s each on 16 vCPUs (AMD EPYC, Intel Xeon).", "a search for a fragment's poses with the learned potential PET-MAD (75 atoms): 944 s on 16 vCPUs (AMD EPYC).", "a search for a step's saddles with the learned potential PET-MAD, 3 runs (75 to 87 atoms): 610 to 1,960 s each on 16 vCPUs (AMD EPYC, Intel Xeon).", "a search for a fragment's poses among spectators with the learned potential PET-MAD (87 atoms): 943 s on 16 vCPUs (Intel Xeon).", "rev-vdW-DF2 search for a saddle and its ends in our DFT code, with the learned potential PET-MAD choosing the steps (87 atoms): 427 s on 16 vCPUs (AMD EPYC).", "r²SCAN+rVV10 single point on a slab in our DFT code, with a search for lower electronic states, 2 runs (76 to 87 atoms): 108 to 222 s each on 16 vCPUs (AMD EPYC, Intel Xeon).", "optB88-vdW single point on a slab in our DFT code, with a search for lower electronic states, 2 runs (76 to 87 atoms): 35 to 107 s each on 16 vCPUs (AMD EPYC, Intel Xeon).", "RPBE single point on a slab in our DFT code, with a search for lower electronic states, 2 runs (76 to 87 atoms): 25 to 74 s each on 16 vCPUs (Intel Xeon).", "rev-vdW-DF2 force constants of an adsorbate by finite differences in our DFT code, 2 runs (87 atoms): 277 to 719 s each on 16 vCPUs (AMD EPYC, Intel Xeon)."]}